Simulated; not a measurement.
{"formula": "TlBiZn2Cl8", "space_group": "R-3", "property": "refractive index and optical absorption", "method": {"name": "r²SCAN with spin–orbit coupling, by independent particles, with the shift that would give HSE06's gap without the coupling, and without excitons, local fields or phonons", "program": "dft", "known_error": "In our tests it missed 15 measured gaps of compounds of Tl, Pb or Bi by 0.4 eV on average, mostly too low, and eight refractive indices were 4% too high."}, "notes": ["Each transition is smeared by 0.1 eV, which limits how well an onset is placed.", "In our tests on five halides of Tl or Pb, HSE06's gap with the coupling was 0.4 to 1.0 eV narrower than the measured one.", "The remaining notes are on the crystal's structure and ground state.", "Without spin–orbit coupling, the gap in r²SCAN+rVV10 of a compound of Pb, Bi or Po can be far wider than the real one, as it is in PbTe and Bi₂Te₃.", "With spin–orbit coupling a gap in r²SCAN+rVV10 is usually too narrow, so it needn't be nearer the real one than the gap without."], "values": {"refractive_index_at_long_wavelengths": 2.0, "electronic_permittivity": 4.0, "refractive_index_at_589_nm": 2.08, "refractive_index_at_589_nm_by_polarisation": {"across c": 2.08, "along c": 2.09}, "birefringence_at_long_wavelengths": 0.011, "birefringence_at_589_nm": 0.014, "abbe_number": 16, "onset_of_direct_absorption_at_1_per_μm_eV": 3.51, "onset_above_band_gap_eV": 0.04, "onset_of_direct_absorption_at_10_per_μm_eV": 3.76, "direct_absorption_at_589_nm_per_μm": 0, "efficiency_of_an_ideal_solar_cell_0.5_μm_thick_by_direct_absorption_percent": 1.2}, "structure": {"cell": {"a": 6.32, "c": 27.235}, "sites": [["Tl", "3a", 0, 0, 0], ["Bi", "3b", 0, 0, 0.5], ["Zn", "6c", 0, 0, 0.2555], ["Cl", "6c", 0, 0, 0.3356], ["Cl", "18f", 0.0092, 0.3174, 0.8912]], "relaxed_in": "r²SCAN+rVV10", "starting_structure": "a calculated one from the Alexandria database"}, "ground_state": {"method": "r²SCAN+rVV10", "program": "dft", "energy_above_hull_meV_per_atom": 37, "magnetic_order": "none"}, "notes_on_the_results": {"notes": ["Every transition is moved up by 0.73 eV, which without the coupling would make the least direct gap 4.47 eV, as in HSE06. The coupling narrows r²SCAN's least direct gap by 0.96 eV, to 2.77 eV, which the shift makes 3.51 eV. It narrows r²SCAN's band gap by 0.97 eV, and the same change turns the 4.44 eV in HSE06 into 3.47 eV.", "Up to 11 eV, the mean ε₂, smoothed by 0.1 eV, has peaks of 3.1 at 4.0 eV, 4.1 at 5.9 eV, 4.0 at 6.8 eV and 4.0 at 10.6 eV.", "Without the coupling, by the same functional and shift, absorption would reach 1 per μm at 4.57 eV, which is 0.13 eV above its band gap of 4.44 eV; the index at 589 nm would be 2.02; the Abbe number would be 22.9; a film's efficiency would be 0.0%."]}, "run_times": {"this_property": ["r²SCAN single point, 2 runs (12 atoms): 8 s (32 k-points) and 22 s (196 k-points) on 4 vCPUs (Intel Xeon).", "r²SCAN single point with band energies, 3 runs (12 atoms, 32 k-points): from 15 s (bands at 30 k-points) to 30 s (bands at 52 k-points) on 4 vCPUs (Intel Xeon), summing to 66 s.", "HSE06 single point with band energies (12 atoms, 25 k-points, bands at 5 k-points): 17 s on 16 vCPUs (Intel Xeon).", "r²SCAN+SOC single point with band energies (12 atoms, 32 k-points, with a search for the band edges over many further k-points): 9 s on 16 vCPUs (Intel Xeon).", "r²SCAN+SOC single point with independent-particle optics (12 atoms, 64 k-points, 1,728-point k-mesh for the optics, 222 bands): 6.6 min on 16 vCPUs (Intel Xeon).", "r²SCAN single point with independent-particle optics (12 atoms, 64 k-points, 1,728-point k-mesh for the optics, 111 bands): 44 s on 16 vCPUs (Intel Xeon).", "r²SCAN single point with independent-particle optics (12 atoms, 49 k-points, 111 bands, k·p interpolation between the k-points): 40 s on 4 vCPUs (Intel Xeon).", "Together these used 2.2 vCPU-hours."]}}